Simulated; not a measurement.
{"formula": "C8H6F8N4O8", "space_group": "P2_1/c", "property": "Bader charges", "method": {"name": "r²SCAN+rVV10, with Bader's analysis of the density", "program": "our DFT code", "known_error": "In our tests on over 100 crystals, our DFT code's and VASP's mean charges of an element differed by 0.01 e in the median, and by about 0.3 e at most, in perchlorates, where our DFT code's match a calculation with all the electrons."}, "notes": ["Sites are numbered by element in the order of the structure's list, and are given only where an element's atoms differ by 0.05 e or more.", "A Bader charge is not an oxidation state: in a salt it's usually smaller, and in an alloy it also counts how the atoms share the space.", "Our own script averages the atoms' charges, and gives any maximum of the density on a bond between two like atoms of a non-metal or metalloid to those atoms.", "The remaining notes are on the crystal's structure and ground state.", "In a crystal of molecules, the gap in r²SCAN+rVV10 was typically 35 to 45% narrower than by G₀W₀ in our tests."], "structure": {"cell": {"a": 4.889, "b": 19.504, "c": 7.223, "beta": 101.76}, "sites": [["C", "4e", -0.0009, 0.1062, 0.1576], ["C", "4e", 0.0646, 0.0222, 0.4306], ["C", "4e", 0.1202, 0.6523, 0.646], ["C", "4e", 0.1451, 0.5557, 0.2349], ["H", "4e", 0.0846, 0.149, 0.2487], ["H", "4e", 0.1653, 0.0808, 0.1034], ["H", "4e", 0.4507, 0.1705, 0.7497], ["O", "4e", 0.1204, 0.1526, 0.8401], ["O", "4e", 0.1104, 0.7166, 0.9809], ["O", "4e", 0.2147, 0.63, 0.4942], ["O", "4e", 0.4352, 0.2187, 0.4557], ["N", "4e", 0.3386, 0.7047, 0.9455], ["N", "4e", 0.3528, 0.6713, 0.7795], ["F", "4e", 0.2169, 0.0724, 0.5304], ["F", "4e", 0.2353, 0.5178, 0.8507], ["F", "4e", 0.2685, 0.5052, 0.3515], ["F", "4e", 0.3503, 0.5878, 0.1663]], "relaxed_in": "r²SCAN+rVV10", "starting_structure": "a measured one from the Crystallography Open Database"}, "values": {"mean_charges_e": {"C": 1.29, "H": 0.27, "O": -0.82, "N": -0.03, "F": -0.66}, "charges_of_unlike_sites_e": {"C1": 0.47, "C2": 1.27, "C3": 2.19, "C4": 1.24, "H1": 0.14, "H2": 0.12, "H3": 0.56, "O1": -1.22, "O2": -0.46, "O3": -1.13, "O4": -0.46, "N1": 0.74, "N2": -0.8}, "mean_basin_volumes_Å3": {"C": 4.7, "H": 4.5, "O": 15.5, "N": 8.9, "F": 13.6}}, "ground_state": {"method": "r²SCAN+rVV10", "program": "our DFT code", "energy_above_hull_meV_per_atom": 409, "magnetic_order": "none"}, "notes_on_the_results": {"notes": ["The remaining notes are on the crystal's structure and ground state.", "Its volume ends 8% smaller than in the measured structure from which it began. The calculation leaves out thermal and zero-point expansion."]}, "run_times": {"this_property": ["Our DFT code, r²SCAN+rVV10 single point with Bader charges (68 atoms, 72 k-points): 46 s on 16 vCPUs (Intel Xeon)."]}}